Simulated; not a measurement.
{"subject": "A step of wet etching: the Si–O bond of SiF₃–OAl(OH)₂(H₂O), attacked in water by water, with 3 further water molecules", "context": "The cluster is a free molecule that stands for one site of a silicate of Al, with no lattice to hold it. A metal starts with at most four neighbours here, fewer than it has in many solids, and so may react far more easily than its film. Its levels include its uptake of water, which is taken to be fast, so they aren't like for like with a nonmetal's. It can take up only the case's own few waters, which it shares with any second metal, so it may still have too few. The etchant is met in rinses and every aqueous bath. Clusters and etchants are crossed systematically, so this needn't be a workable etch, and one step's rate isn't a film's etch rate.", "cluster_smiles": "[OH][Al]([OH])(<-[OH2])[O:2][Si:1](F)(F)F", "etchant_smiles": "[OH2:3]", "numbered_atoms": "1 is the centre, 2 leaves it, and 3 or an atom like it attacks. Protons on N, O, S and halogens are free to move, so the names are of the starting forms.", "total_charge": 0, "method": {"search": "A learned potential (OrbMol-v2), with a correction for the solvent that we fitted to DFT, searched at random for the complexes, intermediates and saddles, with protons passing directly or by way of the other molecules. It kept only paths on which the named etchant breaks the named bond, though a water may bind the centre too, and which leave the cluster's other bonds whole. So an attack by another of the molecules, on another bond or on a capping group may be faster. It also left out structures with a further bridge to a metal, which can be much lower. Most of that search ran on a quicker network that we taught to copy the potential, which then refined the lowest. A second search tried more of the waters on each metal, and other ways of sharing them and their protons, at the minima and saddles of the likelier paths, and a third did so again at those that then seemed to decide the barrier. DFT converged those that seemed clearly lower, and ωB97M-V chose among them. B3LYP-D4 binds each of a metal's ligands about 10 kJ/mol more weakly than ωB97M-V. That, and its liking for H₃O⁺, were then allowed for in choosing those forms, the paths and the side wells. All structures are closed shells, so no path by way of radicals, or of the solid's own electrons and holes, was searched.", "structures_and_vibrations": "B3LYP-D4 in PySCF, in a C-PCM continuum of water with SMD's radii (but at least 2 Å for metals), then converged the lowest candidates, followed each saddle downhill to both its ends by relaxations in short steps, and gave the vibrations, by differences of its forces. Its basis is def2-SVP on H to F, and def2-TZVP on heavier atoms without the main groups' f functions, with diffuse functions on N, chalcogens and halogens. Every structure, vibration and energy here is from DFT or beyond. ", "energies": "Final energies are single points by PySCF, in the def2-TZVPD basis with density fitting, in SMD's continuum of water at 25 °C, with SMD18's radii for Br and I and at least 2 Å for each metal. Elements past Kr have def2's scalar-relativistic core potentials, and there is no other relativity, no spin–orbit coupling and no counterpoise correction. The second continuum is C-PCM, with 1.2 times the van der Waals radii (1.32 Å for H, and at least 2.4 Å for metals) and no surface tensions. The values in a vacuum are on the same structures. There most ions with two or more negative charges don't bind their last electrons, which only the basis holds in. CCSD(T) is a composite estimate of its basis limit in a vacuum, with ωB97M-V's solvation energy added: Hartree–Fock in quadruple zeta, MP2's correlation extrapolated from triple and quadruple zeta (both by PySCF), and Psi4's DLPNO-CCSD(T) less its local MP2 in triple zeta, with its normal cut-offs, but for a tight one on pairs and looser ones on triples. The bases are jun-cc-pV(n+d)Z for H, B to F and Al to Cl, cc-pwCVnZ for the d block, and aug-cc-pwCVnZ less its highest diffuse shell for the heavier p block, with core potentials from Cu on. The d block's outer cores and the heavier p block's d shells are correlated, and other cores are frozen. On 14 small reactions of ours, the local approximation was 0.014 eV (0.6% of their mean size) from canonical CCSD(T) on average, and at most 0.04 eV (3%), and bound every complex a little too weakly.", "charges_and_bond_orders": "Charges, Wiberg's bond orders (both in intrinsic atomic orbitals) and frontier levels are ωB97M-V's in SMD. Atoms are numbered by their lines in that point's own structure, and angles are in degrees.", "free_energies": "A free energy adds to each method's energy the zero-point and thermal terms of a rigid rotor and harmonic oscillator, with Grimme's free-rotor entropy for soft modes, at 1 mol/L. Each state is the lowest arrangement that was found for it, with no symmetry number or entropy of conformers, so values are for one bond. Changes of conformer and of hydrogen bonds, the moves of protons away from an intermediate's centre or within the reactants' and products' complexes, and a metal's uptake of water are all taken to be fast.", "barriers_and_rates": "The barrier is the largest rise in free energy along the path, from the separate reactants, their complex, or any intermediate that is reached before that rise's top. B3LYP-D4, with estimated thermal terms, judges which minima off the path are so reached. But where such a minimum seemed deep enough to raise the barrier, and its way in lay within about 30 kJ/mol of that top, ωB97M-V at 25 °C settles it for all methods. Every method's barrier is along the path that is lowest by ωB97M-V, which needn't be its own lowest. Rates are Eyring's, with no tunnelling or recrossing. The continuum is that of pure water at 25 °C at every temperature, which is a rough stand-in for a hot or concentrated bath, and its own entropy is counted in the energy. Bringing molecules together costs a gas's entropy here, so a barrier from the separate reactants probably grows too fast with temperature, by roughly 15 kJ/mol in 100 K, and these rates give no reliable activation energy."}, "known_errors": "These calculations missed their check against measurements, in every method. On 31 measured rates of molecules in water, ωB97M-V's barriers are 13 kJ/mol (17%) off on average, which is over a hundredfold in rate. It orders 49 of 53 clearly different pairs of molecules' rates rightly, but its differences are about as far off as the measured ones are large. Against 19 etch rates of Si, Ge and their compounds, each taken as one site's barrier, it's 27 kJ/mol (30%) off, and orders only 16 of 21 clear pairs rightly, so it doesn't predict selectivities. Its 22 activation energies are 30 kJ/mol (51%) too low on average. No molecule tested an oxidation, fluoride's attack on Si, or any bond of Si or Ge but Si–O, and nothing tested HfO₂, ZrO₂, a low-k film or any III–V compound but AlN. For Si–O bonds, ωB97M-V's barriers are 13 kJ/mol (19%) too high on average for four methylsiloxanes with H₃O⁺ and OH⁻, but 30 (30%) too low against six etch rates of silica. In our own tests, three new searches in place of the one, with an earlier and less thorough way of following them up, moved 102 barriers by 4 kJ/mol (6%) on average, 13 of them by over 10, and by at most 26. Converging and vibrating the structures again in a triple-zeta basis on every atom moved 21 smaller cases' barriers by 1.2 kJ/mol (1.4%) on average, and by at most 4. The forces leave out the grid's response. Adding it, on a finer grid, moved 34 structures' free energies by 0.3 kJ/mol on average (0.4% of a typical barrier), and by at most 3.", "separate_reactants": {"about": "The zero of every level is the cluster alone at 1 mol/L, and the etchant together with its waters at 13.8 mol/L, which is pure water's 55.3 shared among such clusters, each in the continuum. Its metal has taken up no more water there, so the other levels include any that it then binds.", "cluster": {"centre": "Si6", "centre's_charge": 2.13, "centre's_neighbours": [{"atoms": "Si6–O5", "group": "O(Al), which leaves", "length_ang": 1.558, "bond_order": 0.89, "charge": -1.06, "hydrogen_bonds_accepted": 0}, {"atoms": "Si6–F7", "group": "F", "length_ang": 1.594, "bond_order": 0.65, "charge": -0.57, "hydrogen_bonds_accepted": 0, "angle_from_the_leaving_atom": 113}, {"atoms": "Si6–F8", "group": "F", "length_ang": 1.595, "bond_order": 0.64, "charge": -0.57, "hydrogen_bonds_accepted": 0, "angle_from_the_leaving_atom": 114}, {"atoms": "Si6–F9", "group": "F", "length_ang": 1.594, "bond_order": 0.65, "charge": -0.57, "hydrogen_bonds_accepted": 0, "angle_from_the_leaving_atom": 113}], "highest_filled_eV": -11.06, "lowest_empty_eV": 0.412, "imaginary_modes_counted_as_real_per_cm": ["29i"]}, "etchant_with_its_waters": {"molecules": "4 H₂O", "highest_filled_eV": -11.552}}, "mechanism": "associative: the centre takes a new group, and the bond breaks afterwards", "lowest_path_found": [{"point": "the reactants' complex", "molecules": "AlSiH₄O₄F₃ + 4 H₂O", "free_energy_at_25_C_kJ_per_mol": {"ωB97M-V": -14.9, "PBE0-D3(BJ)": -24.7, "r²SCAN-D4": -27.1, "LC-ωPBE-D3(BJ)": -18.0, "ωB97M-V in C-PCM": -20.7}, "energy_without_thermal_terms_by_ωB97M-V_kJ_per_mol": -71.4, "centre": "Si6", "centre's_charge": 2.12, "centre's_neighbours": [{"atoms": "Si6–O5", "group": "O(Al), which leaves", "length_ang": 1.559, "bond_order": 0.89, "charge": -1.06, "hydrogen_bonds_accepted": 0}, {"atoms": "Si6–F7", "group": "F", "length_ang": 1.594, "bond_order": 0.64, "charge": -0.57, "hydrogen_bonds_accepted": 0, "angle_from_the_leaving_atom": 114}, {"atoms": "Si6–F8", "group": "F", "length_ang": 1.594, "bond_order": 0.65, "charge": -0.57, "hydrogen_bonds_accepted": 0, "angle_from_the_leaving_atom": 113}, {"atoms": "Si6–F9", "group": "F", "length_ang": 1.594, "bond_order": 0.64, "charge": -0.57, "hydrogen_bonds_accepted": 0, "angle_from_the_leaving_atom": 114}]}, {"point": "saddle 1", "what": "Between the two ends of its descents, Si6–O11 forms and H20 moves from O11 to O10.", "unstable_mode_per_cm": "647i", "that_mode_mostly_changes": ["O11–H20", "O10–H20"], "free_energy_at_25_C_kJ_per_mol": {"ωB97M-V": 14.4, "PBE0-D3(BJ)": 14.6, "r²SCAN-D4": 2.6, "LC-ωPBE-D3(BJ)": 11.3, "ωB97M-V in C-PCM": 9.5}, "energy_without_thermal_terms_by_ωB97M-V_kJ_per_mol": -41.8, "centre": "Si6", "centre's_charge": 2.0, "centre's_neighbours": [{"atoms": "Si6–O5", "group": "O(Al), which leaves", "length_ang": 1.611, "bond_order": 0.8, "charge": -1.08, "hydrogen_bonds_accepted": 0}, {"atoms": "Si6–F7", "group": "F", "length_ang": 1.656, "bond_order": 0.56, "charge": -0.59, "hydrogen_bonds_accepted": 1, "angle_from_the_leaving_atom": 119}, {"atoms": "Si6–F8", "group": "F", "length_ang": 1.692, "bond_order": 0.53, "charge": -0.64, "hydrogen_bonds_accepted": 0, "angle_from_the_leaving_atom": 95}, {"atoms": "Si6–F9", "group": "F", "length_ang": 1.645, "bond_order": 0.59, "charge": -0.6, "hydrogen_bonds_accepted": 0, "angle_from_the_leaving_atom": 124}, {"atoms": "Si6–O11", "group": "OH", "length_ang": 1.841, "bond_order": 0.47, "charge": -0.8, "hydrogen_bonds_accepted": 1, "angle_from_the_leaving_atom": 93}], "other_changing_bonds": [{"atoms": "O10–H20", "length_ang": 1.186, "bond_order": 0.43}, {"atoms": "O11–H20", "length_ang": 1.234, "bond_order": 0.39}]}, {"point": "intermediate 1", "what": "an adduct", "molecules": "AlSiH₈O₆F₃ + 2 H₂O", "free_energy_at_25_C_kJ_per_mol": {"ωB97M-V": -13.4, "PBE0-D3(BJ)": -9.3, "r²SCAN-D4": -20.7, "LC-ωPBE-D3(BJ)": -14.0, "ωB97M-V in C-PCM": -13.9}, "energy_without_thermal_terms_by_ωB97M-V_kJ_per_mol": -87.5, "centre": "Si6", "centre's_charge": 1.98, "centre's_neighbours": [{"atoms": "Si6–O5", "group": "O(Al), which leaves", "length_ang": 1.616, "bond_order": 0.78, "charge": -1.08, "hydrogen_bonds_accepted": 0}, {"atoms": "Si6–F7", "group": "F", "length_ang": 1.746, "bond_order": 0.47, "charge": -0.62, "hydrogen_bonds_accepted": 1, "angle_from_the_leaving_atom": 94}, {"atoms": "Si6–F8", "group": "F", "length_ang": 1.64, "bond_order": 0.59, "charge": -0.6, "hydrogen_bonds_accepted": 0, "angle_from_the_leaving_atom": 118}, {"atoms": "Si6–F9", "group": "F", "length_ang": 1.751, "bond_order": 0.45, "charge": -0.62, "hydrogen_bonds_accepted": 1, "angle_from_the_leaving_atom": 94}, {"atoms": "Si6–O12", "group": "OH", "length_ang": 1.683, "bond_order": 0.67, "charge": -0.88, "hydrogen_bonds_accepted": 1, "angle_from_the_leaving_atom": 122}]}, {"point": "saddle 2", "what": "Between the two ends of its descents, H21 moves from O10 to O5.", "unstable_mode_per_cm": "603i", "that_mode_mostly_changes": ["O10–H21", "O5–H21"], "free_energy_at_25_C_kJ_per_mol": {"ωB97M-V": 14.8, "PBE0-D3(BJ)": 10.0, "r²SCAN-D4": 0.6, "LC-ωPBE-D3(BJ)": 10.9, "ωB97M-V in C-PCM": 15.1}, "energy_without_thermal_terms_by_ωB97M-V_kJ_per_mol": -40.7, "centre": "Si6", "centre's_charge": 2.01, "centre's_neighbours": [{"atoms": "Si6–O5", "group": "OH(Al), which leaves", "length_ang": 1.681, "bond_order": 0.63, "charge": -0.96, "hydrogen_bonds_accepted": 0}, {"atoms": "Si6–F7", "group": "F", "length_ang": 1.687, "bond_order": 0.52, "charge": -0.65, "hydrogen_bonds_accepted": 0, "angle_from_the_leaving_atom": 91}, {"atoms": "Si6–F8", "group": "F", "length_ang": 1.637, "bond_order": 0.6, "charge": -0.6, "hydrogen_bonds_accepted": 0, "angle_from_the_leaving_atom": 119}, {"atoms": "Si6–F9", "group": "F", "length_ang": 1.712, "bond_order": 0.49, "charge": -0.63, "hydrogen_bonds_accepted": 0, "angle_from_the_leaving_atom": 90}, {"atoms": "Si6–O12", "group": "OH", "length_ang": 1.677, "bond_order": 0.68, "charge": -0.89, "hydrogen_bonds_accepted": 1, "angle_from_the_leaving_atom": 120}], "other_changing_bonds": [{"atoms": "O5–H21", "length_ang": 1.208, "bond_order": 0.4}, {"atoms": "O10–H21", "length_ang": 1.214, "bond_order": 0.41}]}, {"point": "intermediate 2", "what": "an adduct", "molecules": "AlSiH₆O₅F₃ + 3 H₂O", "free_energy_at_25_C_kJ_per_mol": {"ωB97M-V": 7.2, "PBE0-D3(BJ)": 3.7, "r²SCAN-D4": -3.5, "LC-ωPBE-D3(BJ)": 5.6, "ωB97M-V in C-PCM": 6.6}, "energy_without_thermal_terms_by_ωB97M-V_kJ_per_mol": -59.5, "centre": "Si6", "centre's_charge": 2.03, "centre's_neighbours": [{"atoms": "Si6–O5", "group": "OH(Al), which leaves", "length_ang": 1.796, "bond_order": 0.47, "charge": -0.88, "hydrogen_bonds_accepted": 0}, {"atoms": "Si6–F7", "group": "F", "length_ang": 1.631, "bond_order": 0.6, "charge": -0.6, "hydrogen_bonds_accepted": 0, "angle_from_the_leaving_atom": 89}, {"atoms": "Si6–F8", "group": "F", "length_ang": 1.682, "bond_order": 0.55, "charge": -0.63, "hydrogen_bonds_accepted": 0, "angle_from_the_leaving_atom": 177}, {"atoms": "Si6–F9", "group": "F", "length_ang": 1.635, "bond_order": 0.58, "charge": -0.58, "hydrogen_bonds_accepted": 0, "angle_from_the_leaving_atom": 87}, {"atoms": "Si6–O13", "group": "OH", "length_ang": 1.663, "bond_order": 0.7, "charge": -0.88, "hydrogen_bonds_accepted": 1, "angle_from_the_leaving_atom": 90}]}, {"point": "saddle 3", "what": "Between the two ends of its descents, Si6–O5 breaks.", "unstable_mode_per_cm": "47i", "that_mode_mostly_changes": ["O5–Si6"], "free_energy_at_25_C_kJ_per_mol": {"ωB97M-V": 26.7, "PBE0-D3(BJ)": 20.4, "r²SCAN-D4": 14.3, "LC-ωPBE-D3(BJ)": 27.7, "ωB97M-V in C-PCM": 18.1}, "energy_without_thermal_terms_by_ωB97M-V_kJ_per_mol": -27.7, "centre": "Si6", "centre's_charge": 2.1, "centre's_neighbours": [{"atoms": "Si6–O5", "group": "OH(Al), which leaves", "length_ang": 2.718, "bond_order": 0.09, "charge": -0.95, "hydrogen_bonds_accepted": 0}, {"atoms": "Si6–F7", "group": "F", "length_ang": 1.59, "bond_order": 0.65, "charge": -0.57, "hydrogen_bonds_accepted": 0, "angle_from_the_leaving_atom": 76}, {"atoms": "Si6–F8", "group": "F", "length_ang": 1.606, "bond_order": 0.63, "charge": -0.59, "hydrogen_bonds_accepted": 0, "angle_from_the_leaving_atom": 174}, {"atoms": "Si6–F9", "group": "F", "length_ang": 1.592, "bond_order": 0.64, "charge": -0.57, "hydrogen_bonds_accepted": 0, "angle_from_the_leaving_atom": 74}, {"atoms": "Si6–O12", "group": "OH", "length_ang": 1.591, "bond_order": 0.84, "charge": -0.92, "hydrogen_bonds_accepted": 1, "angle_from_the_leaving_atom": 81}]}, {"point": "the products' complex", "molecules": "AlH₁₀O₆⁺ + SiH₂O₂F₃⁻", "free_energy_at_25_C_kJ_per_mol": {"ωB97M-V": 0.8, "PBE0-D3(BJ)": 14.6, "r²SCAN-D4": -0.3, "LC-ωPBE-D3(BJ)": 3.9, "ωB97M-V in C-PCM": 9.4}, "energy_without_thermal_terms_by_ωB97M-V_kJ_per_mol": -72.7, "centre": "Si6", "centre's_charge": 2.01, "centre's_neighbours": [{"atoms": "Si6–O5", "group": "OH(Al), which leaves", "length_ang": 5.949, "bond_order": 0, "charge": -1.01, "hydrogen_bonds_accepted": 0}, {"atoms": "Si6–F7", "group": "F", "length_ang": 1.696, "bond_order": 0.52, "charge": -0.65, "hydrogen_bonds_accepted": 0}, {"atoms": "Si6–F8", "group": "F", "length_ang": 1.634, "bond_order": 0.6, "charge": -0.6, "hydrogen_bonds_accepted": 0}, {"atoms": "Si6–F9", "group": "F", "length_ang": 1.718, "bond_order": 0.47, "charge": -0.61, "hydrogen_bonds_accepted": 1}, {"atoms": "Si6–O12", "group": "OH", "length_ang": 1.678, "bond_order": 0.67, "charge": -0.88, "hydrogen_bonds_accepted": 1}, {"atoms": "Si6–O13", "group": "OH", "length_ang": 1.674, "bond_order": 0.68, "charge": -0.88, "hydrogen_bonds_accepted": 1}]}], "barrier": {"at_25_C_kJ_per_mol": {"ωB97M-V": 41.6, "PBE0-D3(BJ)": 45.1, "r²SCAN-D4": 41.4, "LC-ωPBE-D3(BJ)": 45.7, "ωB97M-V in C-PCM": 38.8}, "range_over_the_methods_kJ_per_mol": 6.9, "that_range_as_percent_of_ωB97M-V's_barrier": 17, "by_ωB97M-V_it_runs": "from the reactants' complex to saddle 3", "its_parts_by_ωB97M-V_kJ_per_mol": {"energy_in_a_vacuum": 52.0, "the_continuum": -8.3, "zero_point_energy": -4.2, "thermal_enthalpy": -2.7, "minus_T_times_entropy": 4.8}, "the_same_rise_by_the_structures'_B3LYP-D4_kJ_per_mol": 47.8}, "rates": [{"celsius": 25, "barrier_by_ωB97M-V_kJ_per_mol": 41.6, "log10_of_the_rate_per_second_in_pure_water": {"ωB97M-V": 5.5, "PBE0-D3(BJ)": 4.9, "r²SCAN-D4": 5.5, "LC-ωPBE-D3(BJ)": 4.8, "ωB97M-V in C-PCM": 6.0}}, {"celsius": 80, "barrier_by_ωB97M-V_kJ_per_mol": 42.2, "log10_of_the_rate_per_second_in_pure_water": {"ωB97M-V": 6.6, "PBE0-D3(BJ)": 6.1, "r²SCAN-D4": 6.7, "LC-ωPBE-D3(BJ)": 6.0, "ωB97M-V in C-PCM": 7.1}}, {"celsius": 160, "barrier_by_ωB97M-V_kJ_per_mol": 52.1, "log10_of_the_rate_per_second_in_pure_water": {"ωB97M-V": 6.7, "PBE0-D3(BJ)": 7.4, "r²SCAN-D4": 7.8, "LC-ωPBE-D3(BJ)": 6.6, "ωB97M-V in C-PCM": 7.7}}], "other_minima": [{"point": "intermediate 3", "what": "an adduct", "molecules": "AlSiH₆O₅F₃ + 3 H₂O", "free_energy_at_25_C_kJ_per_mol": {"ωB97M-V": 0.3, "PBE0-D3(BJ)": -3.3, "r²SCAN-D4": -10.3, "LC-ωPBE-D3(BJ)": -1.0, "ωB97M-V in C-PCM": -6.4}, "energy_without_thermal_terms_by_ωB97M-V_kJ_per_mol": -62.1, "centre": "Si6", "centre's_charge": 2.02, "centre's_neighbours": [{"atoms": "Si6–O5", "group": "O(Al), which leaves", "length_ang": 1.593, "bond_order": 0.79, "charge": -1.08, "hydrogen_bonds_accepted": 0}, {"atoms": "Si6–F7", "group": "F", "length_ang": 1.699, "bond_order": 0.52, "charge": -0.61, "hydrogen_bonds_accepted": 1, "angle_from_the_leaving_atom": 95}, {"atoms": "Si6–F8", "group": "F", "length_ang": 1.627, "bond_order": 0.6, "charge": -0.6, "hydrogen_bonds_accepted": 0, "angle_from_the_leaving_atom": 121}, {"atoms": "Si6–F9", "group": "F", "length_ang": 1.627, "bond_order": 0.6, "charge": -0.6, "hydrogen_bonds_accepted": 0, "angle_from_the_leaving_atom": 121}, {"atoms": "Si6–O11", "group": "OH₂", "length_ang": 1.903, "bond_order": 0.4, "charge": -0.72, "hydrogen_bonds_accepted": 0, "angle_from_the_leaving_atom": 93}]}], "ways_into_side_wells": [{"from": "intermediate 1", "to": "intermediate 3", "point": "saddle 4", "what": "Between the two ends of its descents, H20 moves from O10 to O11.", "unstable_mode_per_cm": "681i", "that_mode_mostly_changes": ["O11–H20", "O10–H20"], "free_energy_at_25_C_kJ_per_mol": {"ωB97M-V": 16.2, "PBE0-D3(BJ)": 16.6, "r²SCAN-D4": 4.5, "LC-ωPBE-D3(BJ)": 13.3, "ωB97M-V in C-PCM": 9.3}, "energy_without_thermal_terms_by_ωB97M-V_kJ_per_mol": -41.8, "centre": "Si6", "centre's_charge": 2.0, "centre's_neighbours": [{"atoms": "Si6–O5", "group": "O(Al), which leaves", "length_ang": 1.611, "bond_order": 0.79, "charge": -1.09, "hydrogen_bonds_accepted": 0}, {"atoms": "Si6–F7", "group": "F", "length_ang": 1.643, "bond_order": 0.59, "charge": -0.6, "hydrogen_bonds_accepted": 0, "angle_from_the_leaving_atom": 124}, {"atoms": "Si6–F8", "group": "F", "length_ang": 1.691, "bond_order": 0.53, "charge": -0.64, "hydrogen_bonds_accepted": 0, "angle_from_the_leaving_atom": 95}, {"atoms": "Si6–F9", "group": "F", "length_ang": 1.655, "bond_order": 0.56, "charge": -0.59, "hydrogen_bonds_accepted": 1, "angle_from_the_leaving_atom": 120}, {"atoms": "Si6–O11", "group": "OH", "length_ang": 1.84, "bond_order": 0.46, "charge": -0.8, "hydrogen_bonds_accepted": 1, "angle_from_the_leaving_atom": 92}], "other_changing_bonds": [{"atoms": "O10–H20", "length_ang": 1.193, "bond_order": 0.43}, {"atoms": "O11–H20", "length_ang": 1.227, "bond_order": 0.4}]}], "net_reaction": {"about": "That bond's reaction with the neutral reagent, between separate molecules in the continuum with no explicit water, each at 1 mol/L but for water, which is pure. Against eight measured equilibria, ωB97M-V's net reactions are 28 kJ/mol (109%) too favourable for the four in which HF replaces a borate's OH, and 6 (47%) off on average for the rest.", "smiles": "O + [OH][Al]([OH])(<-[OH2])[O][Si](F)(F)F >> O[Si](F)(F)F + [OH][Al]([OH])([OH])<-[OH2]", "free_energy_at_25_C_kJ_per_mol": {"ωB97M-V": 27.1, "PBE0-D3(BJ)": 28.1, "r²SCAN-D4": 27.3, "LC-ωPBE-D3(BJ)": 29.3, "CCSD(T)": 28.9, "ωB97M-V in C-PCM": 28.3}, "energy_without_thermal_terms_by_ωB97M-V_kJ_per_mol": 51.0}, "other_saddles_or_held_points": {"about": "These are the structures' own B3LYP-D4 energies, with no thermal terms, above the reactants' complex. None is on the paths above.", "list": [{"between": ["an adduct", "an adduct"], "is_a_saddle": true, "energy_kJ_per_mol": 46.5, "changing_bonds_ang": ["O–H 1.22", "O–H 1.19"]}, {"between": ["intermediate 2", "an adduct"], "is_a_saddle": true, "energy_kJ_per_mol": 53.6, "changing_bonds_ang": ["Si–O 2.94"]}, {"between": ["the products' complex", "an adduct"], "is_a_saddle": true, "energy_kJ_per_mol": 64.6, "changing_bonds_ang": ["O–H 1.05", "O–Si 2.67", "O–H 1.45"]}, {"between": ["the products' complex", "an adduct"], "is_a_saddle": true, "energy_kJ_per_mol": 64.8, "changing_bonds_ang": ["O–Si 2.69"]}]}, "starts_in_the_search": 9620, "series": ["SiF₃ bound to a metal through O, in which what changes is the group that leaves", "SiF₃–OAl(OH)₂(H₂O) with each etchant"], "structures_ang": {"the separate cluster": ["O 1.405 0.826 1.718", "Al -0.058 0.468 0.868", "O -1.600 0.454 1.650", "O -0.196 1.809 -0.448", "O 0.146 -1.024 -0.011", "Si 0.246 -2.004 -1.217", "F -0.971 -3.029 -1.301", "F 0.281 -1.276 -2.635", "F 1.555 -2.912 -1.174", "H 1.425 1.574 2.329", "H -1.845 1.190 2.227", "H -0.971 1.849 -1.036", "H 0.582 2.076 -0.970"], "the reactants' complex": ["O -1.238 -1.130 2.074", "Al 0.074 -0.313 1.268", "O 1.525 0.090 2.143", "O 0.540 -1.306 -0.199", "O -0.573 1.188 0.635", "Si -0.979 2.095 -0.567", "F -0.248 1.729 -1.936", "F -0.653 3.634 -0.313", "F -2.538 2.050 -0.900", "O 2.552 -0.313 -1.495", "O 3.094 1.513 0.435", "O -1.518 -1.680 -1.737", "O -3.284 -1.293 0.282", "H 2.549 1.052 1.125", "H 2.015 -0.601 2.608", "H -1.587 -0.983 -2.407", "H 3.318 -0.902 -1.572", "H 2.826 0.398 -0.856", "H 1.343 -0.980 -0.734", "H 2.651 2.363 0.289", "H -2.244 -1.495 -1.082", "H -0.219 -1.484 -0.853", "H -3.730 -0.432 0.280", "H -1.075 -1.973 2.517", "H -2.599 -1.228 0.998"], "saddle 1": ["O -0.789 1.415 3.117", "Al 0.825 -0.056 -0.202", "O 2.371 0.415 -0.913", "O 1.168 1.097 1.365", "O -0.727 0.668 -0.592", "Si -2.277 0.554 -0.171", "F -2.811 1.431 1.128", "F -2.803 1.797 -1.191", "F -3.362 -0.452 -0.891", "O 0.393 -1.382 1.008", "O -1.944 -0.817 1.010", "O 2.523 -0.492 -3.407", "O 0.735 -1.411 -1.653", "H -1.607 1.409 2.585", "H 2.926 1.062 -0.461", "H 0.438 1.201 2.049", "H 1.295 -1.227 -2.457", "H 0.554 -2.294 0.724", "H -0.867 0.645 3.702", "H -0.780 -1.222 1.074", "H -2.596 -1.533 1.048", "H 3.284 -1.074 -3.553", "H 1.495 1.992 1.181", "H 2.698 -0.035 -2.541", "H -0.142 -1.691 -1.959"], "intermediate 1": ["O -1.178 1.466 -1.607", "Al -0.516 1.383 0.222", "O -0.031 1.193 2.144", "O -1.862 0.117 0.554", "O 1.002 0.652 -0.224", "Si 1.938 -0.644 0.016", "F 2.107 -0.975 -1.690", "F 3.562 -0.426 0.076", "F 1.917 -0.486 1.760", "O 0.068 -0.134 -3.257", "O -1.089 -2.099 1.588", "O 1.288 -2.179 0.243", "O -0.881 3.088 0.396", "H -0.198 -2.212 1.169", "H 0.688 0.521 2.247", "H -2.456 -0.101 -0.183", "H -0.449 -0.915 -3.508", "H -0.706 1.023 2.820", "H -0.730 0.856 -2.276", "H -1.598 -0.762 1.014", "H 0.816 -0.478 -2.718", "H 1.173 -2.679 -0.579", "H -0.923 -2.040 2.541", "H -1.242 2.348 -2.007", "H -0.699 3.481 1.259"], "saddle 2": ["O -0.812 2.625 -0.395", "Al -0.086 1.677 0.873", "O 0.503 2.622 2.193", "O -1.284 0.420 1.511", "O 1.013 0.612 -0.056", "Si 1.991 -0.665 0.433", "F 2.140 -1.183 -1.165", "F 3.611 -0.446 0.513", "F 1.864 -0.123 2.053", "O 0.266 0.961 -2.321", "O -1.383 -1.786 0.158", "O 1.296 -2.137 0.837", "O -1.429 -1.029 -2.517", "H -1.996 -2.482 0.442", "H 0.973 2.164 2.903", "H -2.074 0.661 2.022", "H -1.443 -1.374 -1.593", "H -0.287 1.738 -2.079", "H -0.387 0.206 -2.484", "H -1.448 -0.452 1.012", "H 0.732 0.718 -1.226", "H 1.158 -2.249 1.790", "H -0.475 -2.123 0.348", "H -1.332 3.412 -0.187", "H -1.113 -1.766 -3.062"], "intermediate 2": ["O 1.260 2.743 1.319", "Al 0.222 1.636 0.496", "O -0.678 2.177 -0.899", "O -1.144 1.037 1.571", "O 1.112 0.128 0.057", "Si 1.820 -1.159 1.089", "F 3.156 -1.152 0.154", "F 2.518 -2.292 2.118", "F 1.710 -0.099 2.329", "O -1.991 -1.104 0.566", "O -1.950 0.044 -1.928", "O 0.657 -0.650 -2.392", "O 0.561 -2.165 0.680", "H 0.998 3.672 1.364", "H -0.206 2.652 -1.597", "H -1.576 0.137 1.237", "H -1.027 0.993 2.534", "H -2.102 -0.796 -0.367", "H -1.135 -1.595 0.564", "H -1.598 0.922 -1.616", "H -2.679 0.233 -2.537", "H -0.324 -0.537 -2.401", "H 0.809 -1.601 -2.505", "H 0.605 -3.052 1.069", "H 0.981 -0.169 -0.904"], "saddle 3": ["O -1.405 0.196 2.174", "Al -0.044 0.028 1.094", "O 1.539 0.610 1.615", "O -0.514 1.105 -0.304", "O 0.416 -1.569 0.563", "Si 2.821 -1.911 -0.656", "F 2.802 -3.015 0.489", "F 4.178 -2.258 -1.442", "F 1.725 -2.248 -1.761", "O 1.512 1.459 -1.933", "O -3.899 0.538 1.212", "O 2.977 -0.389 -0.219", "O -2.920 1.070 -1.241", "H -1.403 -0.307 3.000", "H 1.676 1.551 1.790", "H -4.371 -0.306 1.277", "H -1.443 1.110 -0.721", "H -0.231 -2.132 0.119", "H 1.405 1.075 -2.817", "H -3.003 0.370 1.613", "H 0.191 1.266 -1.006", "H 2.454 0.040 0.561", "H 2.165 0.885 -1.484", "H -3.226 1.943 -1.534", "H -3.401 0.889 -0.388"], "the products' complex": ["O -0.328 -1.149 1.250", "Al -0.376 -1.440 -0.733", "O 1.451 -0.691 -0.732", "O -1.108 0.381 -0.780", "O 0.197 -3.135 -0.557", "Si 1.057 2.471 1.240", "F 1.109 3.973 0.453", "F 1.666 3.158 2.591", "F 1.018 0.969 2.072", "O -0.596 -1.428 -2.522", "O -2.293 -1.989 -0.319", "O -0.600 2.335 1.019", "O 2.083 1.763 0.122", "H 0.166 -0.367 1.596", "H 2.127 -1.287 -0.374", "H -0.966 1.074 -0.082", "H -1.066 0.821 -1.644", "H 2.362 2.345 -0.601", "H -0.313 -2.243 -2.954", "H -2.994 -1.435 -0.701", "H 0.422 -3.410 0.340", "H -2.502 -2.903 -0.571", "H -1.009 3.114 0.612", "H -1.190 -1.156 1.696", "H 1.684 0.229 -0.421"], "intermediate 3": ["O -1.336 -1.312 -1.497", "Al -1.165 -0.631 0.105", "O -0.803 -1.769 1.383", "O -2.675 0.352 0.537", "O -0.011 0.638 0.072", "Si 1.369 1.423 -0.065", "F 0.709 2.948 0.289", "F 2.390 1.551 1.195", "F 1.888 1.957 -1.511", "O 1.906 -1.955 1.401", "O 2.328 -0.166 -0.481", "O -2.017 2.786 1.034", "O 1.177 -1.373 -2.517", "H -1.845 -2.126 -1.619", "H -1.248 -2.628 1.393", "H -3.365 0.013 1.129", "H -2.492 1.339 0.753", "H 0.913 -1.937 1.477", "H 2.238 -1.699 2.275", "H 2.242 -0.852 0.257", "H 1.950 -0.620 -1.301", "H -2.492 3.454 0.514", "H -1.082 2.849 0.747", "H 1.198 -0.861 -3.340", "H 0.223 -1.379 -2.232"], "saddle 4": ["O -0.998 1.588 2.966", "Al 0.856 -0.224 -0.131", "O 2.508 0.147 -0.632", "O 1.079 0.897 1.472", "O -0.642 0.594 -0.540", "Si -2.227 0.457 -0.284", "F -3.205 -0.593 -1.085", "F -2.655 1.665 -1.387", "F -2.956 1.331 0.918", "O 0.316 -1.635 0.927", "O -1.960 -0.865 0.967", "O 2.854 -0.539 -3.178", "O 0.802 -1.419 -1.718", "H -0.917 2.510 3.257", "H 2.998 0.803 -0.120", "H 1.812 0.693 2.075", "H 1.435 -1.189 -2.453", "H 0.400 -2.520 0.542", "H -1.795 1.569 2.403", "H -0.847 -1.380 1.008", "H -2.683 -1.488 1.132", "H 2.929 -0.121 -2.279", "H 0.292 1.149 2.044", "H 2.660 0.190 -3.787", "H -0.059 -1.621 -2.116"]}, "run_times": ["search by a learned potential (OrbMol-v2) plus a model of solvation (25 atoms): 819 s on 32 vCPUs (Intel Xeon).", "convergence of saddles, with the descents to their ends, by B3LYP-D4 in C-PCM water, in PySCF, 10 runs (25 atoms): 373 to 951 s each on 8 vCPUs (AMD EPYC, Intel Xeon).", "relaxation of the lowest candidates by B3LYP-D4 in C-PCM water, in PySCF, 8 runs (25 atoms): 152 to 692 s each on 8 vCPUs (AMD EPYC).", "search by a learned potential (OrbMol-v2) plus a model of solvation, 5 runs (12 to 25 atoms): 147 to 2,704 s each on 16 vCPUs (AMD EPYC, Intel Xeon).", "vibrations by B3LYP-D4 in C-PCM water, in PySCF, 12 runs (13 to 25 atoms): 168 to 1,356 s each on 16 vCPUs (AMD EPYC, Intel Xeon).", "def2-TZVPD single points in PySCF, in four functionals in SMD water, and in ωB97M-V also in C-PCM and a vacuum, 24 runs (3 to 25 atoms): 18 to 1,609 s each on 4 vCPUs (AMD EPYC, Intel Xeon).", "relaxation of the lowest candidates by B3LYP-D4 in C-PCM water, in PySCF, 5 runs (3 to 13 atoms): 16 to 320 s each on 4 vCPUs (AMD EPYC).", "vibrations by B3LYP-D4 in C-PCM water, in PySCF, 4 runs (3 to 12 atoms): 7 to 235 s each on 4 vCPUs (AMD EPYC, Intel Xeon).", "search by a learned potential (OrbMol-v2) plus a model of solvation, 3 runs (3 to 10 atoms): 10 to 229 s each on 4 vCPUs (AMD EPYC)."]}